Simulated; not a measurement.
{"molecule": "Te(OMe)", "what": "The cross section and rate for the ionisation of methoxotellurium by electrons, with its polarisability, in the gas", "formula": "CH3OTe", "ligands": {"OMe": "methoxo"}, "about": "Each species is calculated as one molecule in vacuum, in its lowest form found. Molecules are chosen to fill series, and some have never been made.", "series": ["The ions of M(OMe), in the gas", "The ions of TeX, in the gas"], "method": {"structure": "The lowest form found of the neutral, a doublet, from starts that the learned potential OrbMol-v2 proposed. It was relaxed in ωB97X-D3(BJ), in PySCF.", "cross_section": "The binary-encounter-Bethe (BEB) model of Kim and Rudd (Phys. Rev. A 50, 3954), a formula with no fitted constant, on the binding and kinetic energies of Hartree–Fock orbitals from PySCF 2.15.1. Those are in def2-TZVP. The level with the largest share (93%) of the orbital that ωB97X-D3(BJ)'s ion lacks is moved to ωB97M-V's vertical ionisation energy, as is any that lies above that, and the others keep Hartree–Fock's energies, which are often too deep. The rates depend strongly on those levels, so they're rougher than the peak. It's the total over all the ions that a collision gives, but leaves out excitation followed by autoionisation. Orbitals of like energies are listed together. Atoms beyond Ne have that basis uncontracted, and SBKJC core potentials, after Huo and Kim (Chem. Phys. Lett. 319, 576). Ionisation from those cores is left out.", "on_G₀W₀'s_levels": "The same sum, on ωB97X-D3(BJ)'s orbitals in that basis, with their binding energies from PySCF's G₀W₀ (density-fitted, by analytic continuation), and with no level moved. Each estimates a band of the photoelectron spectrum, without spin–orbit coupling, though beyond about 20 eV a real band often breaks up into satellites. Levels that DFT puts deeper than 40 eV only keep DFT's energies, and are marked so. A level's make-up is Löwdin's, in the free atoms' orbitals. Each spin has levels of its own, which only roughly stand for the ion's multiplets.", "dipole_and_polarisability": "ωB97M-V without its VV10 term, in PySCF, with all electrons in x2c-TZVPPall and diffuse functions. The polarisability is the electronic part alone, from the dipole in small static fields."}, "checks_against_measurements": ["On 13 measured peak cross sections of main-group molecules (etchants, CO2 and halides of Si, Ga, Ge and Sn), BEB on Hartree–Fock's levels is off by a mean of 1.54 Å² (20.6%), and it misses the limits that were set beforehand (20% in values, 50% in their differences, and 85% of those with the right sign). Its mean signed error is -9.8%, and its largest is 3.71 Å². Its differences between related molecules are 38% off, and 10 of the 11 that are clearly not zero have the right sign. On those 13, BEB on G₀W₀'s levels is off by 22.7%, and misses the limits too. On 7 more (alcohols, oxides of nitrogen and C2H2), which are too few to judge, the two are off by 12.5% and 20.6%, or 16.1% and 19.5% with a rough value for SiMe4.", "The rates, and the cross sections away from the peak, aren't checked.", "On 240 measured photoelectron bands up to 20 eV, of 50 small closed-shell molecules with no metal (matched in order), G₀W₀ is off by a mean of 0.24 eV (1.6%) and at most 1.0 eV, which passes the limit of 3% that was set beforehand. On 58 measured first bands of closed shells, many with heavy atoms, G₀W₀ is off by a mean of 0.15 eV (1.3%) and at most 0.5 eV, which passes the limit of 3% that was set beforehand. Radicals' aren't checked.", "On 16 measured polarisabilities (of hydrides, halides, three metallocenes and OsO4), ωB97M-V is off by a mean of 0.31 Å³ (3.6%), which passes the limit of 6% that was set beforehand, as do its trends. It had no case like this one, so this counts as unchecked."], "vertical_ionisation_energy_eV": {"ωB97M-V": 8.47, "PBE0-D3(BJ)": 8.39, "r²SCAN-D4": 8.33, "B2GP-PLYP-D3(BJ)": 8.34, "CCSD(T)": 8.39}, "Hartree–Fock_orbitals_[binding_eV,kinetic_eV,electrons]": [[8.3, 14.3, 1, "moved to the ionisation energy"], [8.7, 14.6, 1], [9.8, 21.1, 1], [12.3, 49.9, 1], [12.7, 44.3, 2], [13.2, 43.5, 1], [15.7, 37.6, 1], [16.2, 44.1, 1], [16.9, 34.2, 3], [17.4, 36.9, 1], [20.4, 25.5, 1], [21.9, 22.7, 1], [25.3, 38.8, 2], [36.5, 68.2, 2], [306.9, 436.0, 2], [559.7, 794.5, 2]], "BEB_cross_section_Å²": {"10 eV": 0.444, "12 eV": 1.19, "15 eV": 2.37, "20 eV": 4.27, "30 eV": 6.94, "50 eV": 8.88, "70 eV": 9.15, "100 eV": 8.72, "200 eV": 6.76, "500 eV": 3.9, "1000 eV": 2.35}, "its_peak": {"eV": 67, "Å²": 9.15}, "BEB_rate_coefficient_for_Maxwellian_electrons_m³_per_s": {"kT = 2 eV": {"value": 5.7e-16, "with_the_methods'_highest_and_lowest_ionisation_energies": [5.7e-16, 5.9e-16]}, "kT = 3 eV": {"value": 3.4e-15, "with_the_methods'_highest_and_lowest_ionisation_energies": [3.4e-15, 3.5e-15]}, "kT = 5 eV": {"value": 1.7e-14, "with_the_methods'_highest_and_lowest_ionisation_energies": [1.7e-14, 1.8e-14]}, "kT = 10 eV": {"value": 7.5e-14, "with_the_methods'_highest_and_lowest_ionisation_energies": [7.5e-14, 7.6e-14]}}, "on_G₀W₀'s_levels": {"G₀W₀_levels_[binding_eV,kinetic_eV,electrons,make-up]": [[8.2, 15.6, 1, "94% Te 5p"], [8.6, 15.8, 1, "94% Te 5p"], [9.1, 24.9, 1, "78% Te 5p"], [11.1, 49.2, 1, "65% O 2p"], [11.8, 46.1, 3, "52% O 2p"], [15.0, 46.0, 2, "48% O 2p"], [15.8, 32.1, 4, "45% C 2p, 22% H 1s"], [18.9, 25.7, 1, "57% Te 5s"], [19.7, 25.7, 1, "58% Te 5s"], [22.6, 38.0, 2, "34% C 2s, 25% H 1s"], [31.0, 68.2, 2, "66% O 2s"], [280.9, 435.6, 2, "99% C 1s", "DFT's"], [523.5, 793.9, 2, "100% O 1s", "DFT's"]], "BEB_cross_section_Å²": {"10 eV": 0.59, "12 eV": 1.41, "15 eV": 2.77, "20 eV": 4.96, "30 eV": 7.89, "50 eV": 9.94, "70 eV": 10.2, "100 eV": 9.65, "200 eV": 7.43, "500 eV": 4.27, "1000 eV": 2.57}, "its_peak": {"eV": 65, "Å²": 10.2}, "BEB_rate_coefficient_for_Maxwellian_electrons_m³_per_s": {"kT = 2 eV": 7e-16, "kT = 3 eV": 4.1e-15, "kT = 5 eV": 2e-14, "kT = 10 eV": 8.6e-14}, "agreement": "Its first level, at 8.20 eV, is 2% below ωB97M-V's vertical ionisation energy without its spin–orbit shift. Its peak is 11% above that on Hartree–Fock's levels, and its rate at kT = 3 eV is 20% above theirs."}, "in_ωB97M-V": {"dipole_moment_D": 1.24, "mean_polarisability_Å³": 8.71}, "atoms_in_ωB97X-D3(BJ)_Å": "Te 0.000 0.000 0.000; C -2.151 -1.624 1.037; O -1.488 -0.372 1.183; H -1.465 -2.458 1.210; H -2.588 -1.725 0.039; H -2.948 -1.650 1.784", "run_times": ["ωB97X-D3(BJ) relaxations of a neutral species, with its vibrations, and its single points in four functionals and with spin–orbit coupling, and its ions at that structure, its Hartree–Fock orbitals and its dipole in small fields, in PySCF (6 atoms): 251 s on 4 vCPUs (AMD EPYC).", "ωB97X-D3(BJ) single points of a neutral and its cation, with the neutral's Hartree–Fock orbitals and G0W0 levels, in PySCF (6 atoms): 28 s on 4 vCPUs (AMD EPYC)."]}